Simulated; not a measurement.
{"formula": "NdCoSi3", "space_group": "I4mm", "property": "orbital make-up of the electronic states", "method": {"name": "r²SCAN, with Löwdin's projections of the states", "program": "our DFT code", "known_error": "In our tests on 61 crystals, our DFT code and VASP agreed within 0.05 eV on a centre and 1 point on a share nine times in ten, but another choice of orbitals often changes a share by 10 to 60% of itself, and typically moves a centre by 0.1 eV, or by 0.3 for an early metal's d and 0.7 for a metal's p."}, "notes": ["Our DFT code projects the states on free atoms' orbitals, made orthogonal by Löwdin's method, and our own script averages over energy, so counts and shares are approximate.", "A shell's centre is the mean energy of the middle 80% of its filled states, over all its element's atoms, and its marks are the means around their 10% and 90% points. Its count includes its share of the bonds, so a formally empty shell has one too.", "Energies are from the Fermi level, and states are counted down to −12 eV, or −17 for Nd 5d and Si 3p. A shell may have gaps between its marks, so its centre is a mean and needn't be a level. Weight in a distant band can pull a mark far out, and the centre too.", "Densities of states are of both spins, and are converged to about 5%, except beside narrow peaks and in dips. Those at the Fermi level are averaged over about 0.1 eV, so beside a steep edge they take in its tail.", "The rest of the states lies in shells that aren't named, such as most elements' outer s, or in no orbital, as between the atoms. Most metals' empty p shells aren't projected on, so their neighbours' counts and shares take in part of that weight.", "The d shell of Nd is wide enough to take in part of the neighbours' states, so its weight in the filled states and at the Fermi level can be too high.", "The remaining notes are on the crystal's structure and ground state.", "Nd is calculated as trivalent, with its 4f electrons held in the core, so their moment and levels are left out. Its PAW file is pslibrary's, regenerated with an added f projector that was set by agreement with VASP."], "values": {"filled_shells": {"Nd 5d": {"electrons_per_atom": 2.5, "centre_eV": -3.51, "lower_mark_eV": -8.6, "upper_mark_eV": -1.0}, "Co 3d": {"electrons_per_atom": 8.1, "centre_eV": -2.2, "lower_mark_eV": -4.0, "upper_mark_eV": -1.1}, "Si 3p": {"electrons_per_atom": 2.7, "centre_eV": -4.0, "lower_mark_eV": -8.6, "upper_mark_eV": -1.3}}, "states_at_the_fermi_level_per_eV_per_atom": 0.34, "mean_states_per_eV_per_atom_in_ranges_from_the_fermi_level": {"−1.5 to 0 eV": 0.5, "−0.3 to 0 eV": 0.3, "0 to 0.3 eV": 0.36, "0 to 1.5 eV": 0.34}, "shares_at_the_fermi_level_percent": {"Si 3p": 40, "Co 3d": 30, "Nd 5d": 15, "the rest": 16}, "states_at_the_fermi_level_per_eV_per_atom_of_its_element": {"Nd 5d": 0.25, "Co 3d": 0.5, "Si 3p": 0.22}}, "structure": {"cell": {"a": 4.117, "c": 9.574}, "sites": [["Nd", "2a", 0, 0, 0], ["Co", "2a", 0, 0, 0.3427], ["Si", "2a", 0, 0, 0.5776], ["Si", "4b", 0, 0.5, 0.2436]], "relaxed_in": "r²SCAN", "starting_structure": "a calculated one from the Materials Project"}, "ground_state": {"method": "r²SCAN", "program": "our DFT code", "energy_above_hull_meV_per_atom": 0, "magnetic_order_without_4f_moments": "none"}, "notes_on_the_results": {"notes": ["Within 1.5 eV of the Fermi level the density of states, per eV and atom and averaged over about 0.1 eV, is highest (1.19) at −1.35 eV. It stays above half of that from −2.63 to −1.18 eV. Within 1.5 eV of the Fermi level it is lowest (0.26) at +0.65 eV."]}, "run_times": {"this_property": ["Our DFT code, r²SCAN single point with density of states (5 atoms, 9×9×9 k-mesh, 17×17×17 k-mesh for the density of states): 30 s on 4 vCPUs (AMD EPYC)."]}}